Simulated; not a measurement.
{"formula": "La12Fe6Sb", "space_group": "Im-3", "property": "orbital make-up of the electronic states", "method": {"name": "r²SCAN, with Löwdin's projections of the states", "program": "our DFT code", "known_error": "In our tests on 61 crystals, our DFT code and VASP agreed within 0.05 eV on a centre and 1 point on a share nine times in ten, but another choice of orbitals often changes a share by 10 to 60% of itself, and typically moves a centre by 0.1 eV, or by 0.3 for an early metal's d and 0.7 for a metal's p."}, "notes": ["Our DFT code projects the states on free atoms' orbitals, made orthogonal by Löwdin's method, and our own script averages over energy, so counts and shares are approximate.", "A shell's centre is the mean energy of the middle 80% of its filled states, over all its element's atoms, and its marks are the means around their 10% and 90% points. Its count includes its share of the bonds, so a formally empty shell has one too.", "Energies are from the Fermi level, and states are counted down to −12 eV, or −17 for La 5d, Sb 5s and Sb 5p. A shell may have gaps between its marks, so its centre is a mean and needn't be a level. Weight in a distant band can pull a mark far out, and the centre too.", "Densities of states are of both spins, and are converged to about 5%, except beside narrow peaks and in dips. Those at the Fermi level are averaged over about 0.1 eV, so beside a steep edge they take in its tail.", "The rest of the states lies in shells that aren't named, such as most elements' outer s, or in no orbital, as between the atoms. Most metals' empty p shells aren't projected on, so their neighbours' counts and shares take in part of that weight.", "The d shell of La is wide enough to take in part of the neighbours' states, so its weight in the filled states and at the Fermi level can be too high.", "The f shell of La is empty in the free atom, so its count is mixed in from other states, and its weight in the filled states and at the Fermi level depends much on the projection.", "These states are calculated without spin–orbit coupling, which would split Sb 5p.", "The remaining notes are on the crystal's structure and ground state.", "r²SCAN puts the magnetic metals Cr, Fe and Co too low in energy beside many of their compounds, so one that has been made can seem unstable, most of all where that element is among its competing phases.", "A non-collinear magnetic order, of which none was calculated, may be lower.", "r²SCAN can give a metal moments that are too large, or that the real one lacks, and can choose the wrong order."], "caution": "The crystal's structure or ground state is in some doubt; see the notes after the results.", "values": {"filled_shells": {"La 5d": {"electrons_per_atom": 2.3, "centre_eV": -1.46, "lower_mark_eV": -3.2, "upper_mark_eV": -0.3}, "La 4f": {"electrons_per_atom": 0.1, "centre_eV": -1.15, "lower_mark_eV": -2.7, "upper_mark_eV": -0.2}, "Fe 3d": {"electrons_per_atom": 6.8, "centre_eV": -2.21, "lower_mark_eV": -3.5, "upper_mark_eV": -0.7}, "Sb 5s": {"electrons_per_atom": 1.6, "centre_eV": -9.4, "lower_mark_eV": -9.4, "upper_mark_eV": -8.8}, "Sb 5p": {"electrons_per_atom": 3.8, "centre_eV": -2.7, "lower_mark_eV": -3.3, "upper_mark_eV": -1.4}}, "states_at_the_fermi_level_per_eV_per_atom": 0.97, "mean_states_per_eV_per_atom_in_ranges_from_the_fermi_level": {"−1.5 to 0 eV": 1.13, "−0.3 to 0 eV": 0.93, "0 to 0.3 eV": 0.95, "0 to 1.5 eV": 1.52}, "shares_at_the_fermi_level_percent": {"La 5d": 58, "Fe 3d": 21, "La 4f": 6, "Sb 5p": 1, "the rest": 14}, "states_at_the_fermi_level_per_eV_per_atom_of_its_element": {"La 5d": 0.88, "La 4f": 0.096, "Fe 3d": 0.64, "Sb 5s": 0.036, "Sb 5p": 0.19}}, "structure": {"cell": {"a": 10.323}, "sites": [["La", "24g", 0, 0.1961, 0.3014], ["Fe", "12e", 0.1063, 0, 0.5], ["Sb", "2a", 0, 0, 0]], "relaxed_in": "r²SCAN", "starting_structure": "a guess, made by putting other elements into a known structure and scaling its cell"}, "ground_state": {"method": "r²SCAN", "program": "our DFT code", "energy_above_hull_meV_per_atom": 177, "magnetic_order": "antiferromagnetic", "kind_of_order_is_decided_in_this_method": false}, "notes_on_the_results": {"notes": ["Within 1.5 eV of the Fermi level the density of states, per eV and atom and averaged over about 0.1 eV, is highest (1.97) at +1.45 eV. Within 1.5 eV of the Fermi level it is lowest (0.82) at −0.35 eV.", "The remaining notes are on the crystal's structure and ground state.", "The magnetic order is undecided, since the lowest states are too close to rank with confidence.", "In its magnetic order, a distortion strains the crystal by up to 0.8% and shifts atoms by up to 0.04 Å, which is averaged out in the structure that is given."]}, "run_times": {"this_property": ["Our DFT code, r²SCAN single point with density of states (38 atoms, 4×4×4 k-mesh, 7×7×7 k-mesh for the density of states, spin-polarised): 42 min on 16 vCPUs (Intel Xeon)."]}}